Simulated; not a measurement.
{"formula": "La2RhAuCd4", "space_group": "Amm2", "property": "plasma frequency and Fermi velocity", "method": {"name": "r²SCAN", "program": "The DFT code and BoltzTraP2 26.3.1", "known_error": "In our tests on 28 metals, its plasma frequencies missed the measured ones by 13% in the median and were mostly too high, most of all in the magnets Fe and FeSn, at 1.7 and 2.6 times the measured."}, "notes": ["BoltzTraP2 interpolated the bands from 490 irreducible k-points. The sums over the Fermi surface are at 300 K, without spin–orbit coupling. The plasma frequency is Drude's, unscreened. All electrons are taken to have one mean free path λ, which isn't calculated. Correlations that make electrons heavier are left out."], "values": {"plasma_frequency_eV": 3.22, "rms_fermi_velocity_1e5_m_per_s": 4.73, "resistivity_times_mean_free_path_1e-16_ohm_m2": 23.9, "lowest_plasma_frequency_eV": 2.15, "highest_plasma_frequency_eV": 4.15, "resistivity_times_mean_free_path_along_best_axis_1e-16_ohm_m2": 14.7, "resistivity_times_mean_free_path_along_worst_axis_1e-16_ohm_m2": 45.3}, "structure": {"cell": {"a": 8.492, "b": 4.416, "c": 10.081}, "sites": [["La", "2a", 0, 0, 0], ["La", "2b", 0.5, 0, 0.1207], ["Rh", "2a", 0, 0, 0.2563], ["Au", "2b", 0.5, 0, 0.8305], ["Cd", "4c", 0.1972, 0, 0.7007], ["Cd", "4c", 0.2879, 0, 0.4072]], "relaxed_in": "r²SCAN", "starting_structure": "a calculated one from the Open Quantum Materials Database"}, "ground_state": {"method": "r²SCAN", "program": "dft", "energy_above_hull_meV_per_atom": 0, "magnetic_order": "none"}, "notes_on_the_results": {"notes": ["The plasma frequency is 4.15 eV along b, 3.03 along a and 2.15 along c, with a root mean square of 3.22. On their own k-mesh, these sums have 0.42 states per eV and atom at the Fermi level.", "The resistivity times λ is 14.7 × 10⁻¹⁶ Ω m² along b, 28.2 along a and 45.3 along c, with a harmonic mean of 23.9."]}, "run_times": {"this_property": ["r²SCAN single point with band energies (8 atoms, 240 k-points, bands at 88 k-points): 58 s on 4 vCPUs (Intel Xeon).", "r²SCAN single point with band energies, 4 runs (8 atoms, 240 k-points): from 23 s (bands at 200 k-points) to 50 s (bands at 320 k-points) on 16 vCPUs (Intel Xeon), summing to 2.6 min.", "BoltzTraP2, band interpolation and Boltzmann transport, 3 runs (8 atoms, 5 bands): from 4 s (88 irreducible k-points) to 5 s (490 irreducible k-points) on 4 vCPUs (AMD EPYC), summing to 13 s.", "Together these used 46 vCPU-minutes."]}}